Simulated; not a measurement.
{"title": "Infrared bands before and after a step. First ligand exchange, on hydroxylated monoclinic HfO₂(-111), with 2.3 terminal OH and 2.3 bridging OH per nm²: SiMe₃(NMe₂) binds at O–H and loses NMe₂ as HNMe₂", "sort": "first ligand exchange", "process": "Steps of this sort occur in an inhibitor's adsorption for area-selective deposition. These molecules and this surface are one of many combinations that were calculated for comparison, and need not be a working process.", "equation": "O–H* + SiMe₃(NMe₂) → O–SiMe₃* + HNMe₂", "notation": "A star marks what is bound to the surface. Me is methyl and NMe₂ is dimethylamido.", "surface": "hydroxylated monoclinic HfO₂(-111), with 2.3 terminal OH and 2.3 bridging OH per nm²", "molecules": ["SiMe₃(NMe₂), (dimethylamino)trimethylsilane (DMATMS)", "HNMe₂, dimethylamine"], "series": [{"series": "on several surfaces: SiMe₃(NMe₂) binds at X–H and loses NMe₂ as HNMe₂", "what_changes": "the surface", "here": "hydroxylated monoclinic HfO₂(-111), with 2.3 terminal OH and 2.3 bridging OH per nm²"}, {"series": "on hydroxylated monoclinic HfO₂(-111), with 2.3 terminal OH and 2.3 bridging OH per nm²: SiMe₃L binds at O–H and loses L as HL", "what_changes": "the ligand L", "here": "NMe₂"}, {"series": "on hydroxylated monoclinic HfO₂(-111), with 2.3 terminal OH and 2.3 bridging OH per nm²: a precursor of Si binds at O–H and loses NMe₂ as HNMe₂", "what_changes": "the rest of the precursor", "here": "SiMe₃(NMe₂)"}], "method": {"structures": "The slab was cut from the bulk crystal, with 3 trilayers, of which the lowest is held. Water was split on it, at places that were sought with the learned potential PET-MAD and ranked in r²SCAN+rVV10. Its back has the same ending, which is held too. The cell has r²SCAN+rVV10's own lattice constants. A terminal OH can lean over to bridge two Hf at almost no change of energy, so an adsorbate can move it. On the like face of ZrO₂ every OH is bridging. A learned potential (or in a few steps a rule) proposed the step's product, and r²SCAN+rVV10 in our DFT code relaxed it and the surface before the step. Lower forms may exist. The periodic cell is 11.87 by 12.09 Å at 114°, with about 10 Å of vacuum along z. For this record each method relaxed all but the 45 held atoms again, in that same cell, by our quasi-Newton optimiser on VASP's forces, to 0.015 eV/Å unless a doubt says otherwise.", "dft": "Plane-wave PAW DFT in VASP 6.6.1, with a cutoff of 520 eV, the Γ point alone, Gaussian smearing of 0.01 eV, a dipole correction, and no spin unless a note says so. A value is r²SCAN+rVV10's unless it names another method.", "vibrations": "Each method's force constants are from central differences of its forces, at ±0.03 Å, or ±0.015 Å for an H on C, N, O, F or another H. Only the atoms whose positions are listed move: the added and the reacting groups, some other groups whose bond to H the step stretches, shortens or turns, and some of the atoms that hold them. The others are held in place, and atoms that a translation of the slab relates share their constants.", "bands": "A band gathers nearby modes with one assignment, and gives their summed intensity and their mean wavenumber, weighted by the intensities of r²SCAN+rVV10's modes. Another method's modes, and those with every moving H replaced by D, are matched by overlap, and left out where that is poor. Modes under 300 cm⁻¹ aren't given, nor the slab's own, nor most that are dark because like groups move out of phase. A band's coupling is the kinetic energy that the held neighbours would have as free masses, as a share of its own. It's stated from 4%, where the band is less sure, and the band is left out from 8%, or from 30% for a ligand's own motion. Some that are given still lie among the slab's own phonons, and would mix with them.", "assignments": "Our code makes the assignments, by each bond's share of the potential energy and the bends' kinetic energies. Shares are rough for bends, and for bonds in a ring or a bridge, so a name with a share under half is unsure too. “On” lists a group's bonded neighbours, and a dash says nothing of a bond's order. Symmetric and antisymmetric compare a bridge's bonds to like atoms, and otherwise the like bonds of the atom that is named first. A skeletal bend changes the directions of the named atom's bonds to heavy atoms. Its share is scaled down above 1100 cm⁻¹, where such motion is mostly recoil. A group is called hydrogen-bonded if its H points towards a C, N, O or F within 2.2 Å, and weakly so within 2.6 Å. Those limits are 2.3 and 2.9 Å for a heavier chalcogen or halogen, and 1.8 and 2.05 Å for a hydride. A force constant is the Cartesian one between the bond's two atoms, along the bond, and not a valence one.", "intensities": "An intensity is the usual double-harmonic one, per mole of cells, for only the named directions of the field. The normal one is from the slope of the whole cell's dipole, so it includes the slab's screening, and is that for a field in the vacuum. That slope is found from the forces in fields of ±0.1 V/Å in PBEsol, and otherwise from the displacements. The in-plane one sums both directions, from PBEsol's Born charges by perturbation theory, with no dipole correction. These are rough on so few k-points, and what their sum misses zero by is taken off the slab's own heavy atoms. ", "anharmonicity": "“With anharmonicity” is an estimate for stretches of H, which takes each bond as a Morse oscillator whose exponent is from DFT's forces at ±0.06 Å, with one exponent for all of a carbon's H. It's rough for hydrogen-bonded groups."}, "known_errors": ["Against 27 measured bands of groups on oxides and nitrides, mostly as powders or films, r²SCAN+rVV10's wavenumbers (with anharmonicity for stretches of H, and otherwise harmonic) are a median 1.5% off, or 27 cm⁻¹, with 11 too high. 25 are within 6%, and the worst is 9% off. Of 24 differences of 20 cm⁻¹ or more between like bands, 19 have the right sign, and their median error is 60%. 2 more measured bands couldn't be matched with a calculated one. 1 hadn't finished, and couldn't turn the verdict. That missed our marks, which were a median of 2.5%, nine in ten within 6%, four signs in five, and differences to 50%.", "Intensities weren't checked on surfaces. In 21 measured bands of 8 small gases, r²SCAN+rVV10's are a median 18% off, and lie between 0.7 and 1.6 times the measured ones, which are themselves unsure by 10 to 20%.", "The former's intensities of over 10 km/mol changed by a median of under 1% (at most 87%).", "The former's intensities of over 10 km/mol changed by a median 3% (at most 25%).", "Wavenumbers are unscaled, and are for this one structure at rest, with its periodic images moving in phase. Overtones, Fermi resonances, line widths, temperature, other conformers and sites, and coupling to groups that are held are all left out."], "before_the_step": {"moving_atoms": "HfH₃O₃", "modes_given": "10 of 21", "bands": [{"assignment": "O–H stretch of OH on Hf", "at": "O121", "modes": 1, "harmonic_per_cm": {"r²SCAN+rVV10": 3809, "rev-vdW-DF2": 3684, "PBEsol": 3704}, "with_anharmonicity_per_cm": 3623, "harmonic_with_D_per_cm": 2772, "bond_Å": {"r²SCAN+rVV10": 0.961, "rev-vdW-DF2": 0.972, "PBEsol": 0.972}, "force_constant_eV_per_Å2": 49.7}, {"assignment": "O–H stretch of hydrogen-bonded OH on two Hf", "at": "O115 O116", "modes": 2, "harmonic_per_cm": {"r²SCAN+rVV10": 3110, "rev-vdW-DF2": 2947, "PBEsol": 2684}, "with_anharmonicity_per_cm": 2811, "harmonic_with_D_per_cm": 2269, "bond_Å": {"r²SCAN+rVV10": 0.997, "rev-vdW-DF2": 1.012, "PBEsol": 1.03}, "force_constant_eV_per_Å2": 34.0, "hydrogen_bond": "1.73 Å from H to O"}, {"assignment": "bend of OH on two Hf", "at": "O115 O116", "modes": 2, "harmonic_per_cm": {"r²SCAN+rVV10": 1084, "rev-vdW-DF2": 1075, "PBEsol": 1139}, "range_per_cm": [1080, 1088], "harmonic_with_D_per_cm": 786, "normal_intensity_km_per_mol": {"r²SCAN+rVV10": 2.0, "rev-vdW-DF2": 1.4, "PBEsol": 0.7}}, {"assignment": "bend of OH on two Hf", "at": "O115 O116", "modes": 2, "harmonic_per_cm": {"r²SCAN+rVV10": 936, "rev-vdW-DF2": 939, "PBEsol": 1015}, "range_per_cm": [923, 943], "harmonic_with_D_per_cm": 679}, {"assignment": "bend of OH on Hf", "at": "O121", "modes": 1, "harmonic_per_cm": {"r²SCAN+rVV10": 690, "rev-vdW-DF2": 679, "PBEsol": 685}, "normal_intensity_km_per_mol": {"r²SCAN+rVV10": 26, "rev-vdW-DF2": 23, "PBEsol": 18}, "in_plane_intensity_km_per_mol": {"PBEsol": 85}}, {"assignment": "Hf–O stretch of OH on Hf", "at": "O121", "share_percent": 77, "mixed_with": "torsion of OH on Hf (17%)", "modes": 1, "harmonic_per_cm": {"r²SCAN+rVV10": 536, "PBEsol": 508}, "normal_intensity_km_per_mol": {"r²SCAN+rVV10": 3.7, "PBEsol": 31}, "bond_Å": {"r²SCAN+rVV10": 2.037, "rev-vdW-DF2": 2.05, "PBEsol": 2.049}, "force_constant_eV_per_Å2": 12.6}, {"assignment": "torsion of OH on Hf", "at": "O121", "share_percent": 64, "mixed_with": "Hf–O stretch of OH on Hf (21%)", "modes": 1, "harmonic_per_cm": {"r²SCAN+rVV10": 534, "PBEsol": 537}, "normal_intensity_km_per_mol": {"r²SCAN+rVV10": 62, "PBEsol": 41}, "in_plane_intensity_km_per_mol": {"PBEsol": 41}}], "strongest_left_out_for_their_coupling": ["antisymmetric Hf–O stretch of OH on two Hf", "symmetric Hf–O stretch of OH on two Hf"], "agreement": "rev-vdW-DF2's wavenumbers lie a mean 2.1% below r²SCAN+rVV10's, and it agrees on the order of 1 of 1 pair of bands 20 to 200 cm⁻¹ apart. PBEsol's wavenumbers lie a mean 1.2% below r²SCAN+rVV10's, and it agrees on the order of 3 of 3 pairs of bands 20 to 200 cm⁻¹ apart.", "positions_Å": "Hf97 -3.62 9.28 13.55; O115 -5.19 6.40 14.84; O116 1.07 10.07 14.84; H118 -4.68 7.15 15.24; H119 1.59 10.83 15.24; O121 -3.91 8.69 15.47; H124 -3.13 8.65 16.02"}, "after_the_step": {"moving_atoms": "Hf₂SiC₃H₁₁O₃", "modes_given": "33 of 60", "bands": [{"assignment": "O–H stretch of OH on two Hf", "at": "O121", "modes": 1, "harmonic_per_cm": {"r²SCAN+rVV10": 3747, "rev-vdW-DF2": 3614, "PBEsol": 3632}, "with_anharmonicity_per_cm": 3557, "harmonic_with_D_per_cm": 2727, "bond_Å": {"r²SCAN+rVV10": 0.965, "rev-vdW-DF2": 0.976, "PBEsol": 0.976}, "force_constant_eV_per_Å2": 47.8}, {"assignment": "O–H stretch of hydrogen-bonded OH on two Hf", "at": "O116", "modes": 1, "harmonic_per_cm": {"r²SCAN+rVV10": 3254, "rev-vdW-DF2": 3081, "PBEsol": 2844}, "with_anharmonicity_per_cm": 2984, "harmonic_with_D_per_cm": 2372, "bond_Å": {"r²SCAN+rVV10": 0.99, "rev-vdW-DF2": 1.004, "PBEsol": 1.02}, "force_constant_eV_per_Å2": 36.9, "hydrogen_bond": "1.81 Å from H to O"}, {"assignment": "antisymmetric C–H stretch of CH₃ on Si", "at": "C128 C132 C136", "modes": 6, "harmonic_per_cm": {"r²SCAN+rVV10": 3087, "rev-vdW-DF2": 3007, "PBEsol": 3031}, "range_per_cm": [3059, 3096], "by_field_per_cm": {"normal": 3090, "in_plane": 3085}, "with_anharmonicity_per_cm": 2961, "harmonic_with_D_per_cm": 2283, "normal_intensity_km_per_mol": {"r²SCAN+rVV10": 18, "rev-vdW-DF2": 17, "PBEsol": 8.0}, "in_plane_intensity_km_per_mol": {"PBEsol": 25}, "bond_Å": {"r²SCAN+rVV10": 1.096, "rev-vdW-DF2": 1.103, "PBEsol": 1.105}, "force_constant_eV_per_Å2": 29.8}, {"assignment": "symmetric C–H stretch of CH₃ on Si", "at": "C128 C132 C136", "modes": 3, "harmonic_per_cm": {"r²SCAN+rVV10": 2999, "rev-vdW-DF2": 2927, "PBEsol": 2939}, "range_per_cm": [2986, 3010], "with_anharmonicity_per_cm": 2872, "harmonic_with_D_per_cm": 2156, "normal_intensity_km_per_mol": {"r²SCAN+rVV10": 1.4, "rev-vdW-DF2": 1.6, "PBEsol": 1.3}, "in_plane_intensity_km_per_mol": {"PBEsol": 3.0}, "bond_Å": {"r²SCAN+rVV10": 1.096, "rev-vdW-DF2": 1.104, "PBEsol": 1.105}, "force_constant_eV_per_Å2": 29.7}, {"assignment": "antisymmetric deformation of CH₃ on Si", "at": "C128 C132 C136", "modes": 6, "harmonic_per_cm": {"r²SCAN+rVV10": 1444, "rev-vdW-DF2": 1406, "PBEsol": 1381}, "range_per_cm": [1423, 1456], "by_field_per_cm": {"normal": 1452, "in_plane": 1433}, "harmonic_with_D_per_cm": 1043, "normal_intensity_km_per_mol": {"r²SCAN+rVV10": 9.4, "rev-vdW-DF2": 8.8, "PBEsol": 11}, "in_plane_intensity_km_per_mol": {"PBEsol": 6.9}}, {"assignment": "umbrella of CH₃ on Si", "at": "C128 C132 C136", "modes": 3, "harmonic_per_cm": {"r²SCAN+rVV10": 1263, "rev-vdW-DF2": 1236, "PBEsol": 1208}, "range_per_cm": [1261, 1271], "by_field_per_cm": {"normal": 1270, "in_plane": 1263}, "harmonic_with_D_per_cm": 1007, "normal_intensity_km_per_mol": {"r²SCAN+rVV10": 13, "rev-vdW-DF2": 11, "PBEsol": 14}, "in_plane_intensity_km_per_mol": {"PBEsol": 110}}, {"assignment": "bend of OH on two Hf", "at": "O116", "modes": 1, "harmonic_per_cm": {"r²SCAN+rVV10": 1054, "rev-vdW-DF2": 1049, "PBEsol": 1108}, "harmonic_with_D_per_cm": 765, "normal_intensity_km_per_mol": {"r²SCAN+rVV10": 1.8, "rev-vdW-DF2": 1.3, "PBEsol": 0.8}}, {"assignment": "Si–O stretch of O on two Hf and Si", "at": "O115", "share_percent": 70, "modes": 1, "harmonic_per_cm": {"r²SCAN+rVV10": 906, "rev-vdW-DF2": 870, "PBEsol": 870}, "harmonic_with_D_per_cm": 895, "bond_Å": {"r²SCAN+rVV10": 1.657, "rev-vdW-DF2": 1.677, "PBEsol": 1.674}, "force_constant_eV_per_Å2": 21.2}, {"assignment": "bend of OH on two Hf", "at": "O116", "modes": 1, "harmonic_per_cm": {"r²SCAN+rVV10": 861, "rev-vdW-DF2": 862, "PBEsol": 947}, "harmonic_with_D_per_cm": 624}, {"assignment": "rock of CH₃ on Si", "at": "C128 C132 C136", "share_percent": 69, "modes": 3, "harmonic_per_cm": {"r²SCAN+rVV10": 846, "rev-vdW-DF2": 828, "PBEsol": 818}, "range_per_cm": [833, 849], "harmonic_with_D_per_cm": 735, "normal_intensity_km_per_mol": {"r²SCAN+rVV10": 0.5, "rev-vdW-DF2": 5.1, "PBEsol": 0.5}, "in_plane_intensity_km_per_mol": {"PBEsol": 340}}, {"assignment": "bend of OH on two Hf", "at": "O121", "modes": 1, "harmonic_per_cm": {"r²SCAN+rVV10": 814, "rev-vdW-DF2": 795, "PBEsol": 790}, "harmonic_with_D_per_cm": 613}, {"assignment": "rock of CH₃ on Si", "at": "C128 C132 C136", "share_percent": 61, "mixed_with": "antisymmetric Si–C stretch of CH₃ on Si (27%)", "modes": 2, "harmonic_per_cm": {"r²SCAN+rVV10": 748, "rev-vdW-DF2": 733, "PBEsol": 724}, "range_per_cm": [745, 754], "harmonic_with_D_per_cm": 614, "normal_intensity_km_per_mol": {"r²SCAN+rVV10": 0.3, "rev-vdW-DF2": 0.2, "PBEsol": 2.1}}, {"assignment": "bend of OH on two Hf", "at": "O121", "modes": 1, "harmonic_per_cm": {"r²SCAN+rVV10": 732, "rev-vdW-DF2": 721, "PBEsol": 719}, "harmonic_with_D_per_cm": 538}, {"assignment": "antisymmetric Si–C stretch of CH₃ on Si", "at": "C128 C132 C136", "share_percent": 49, "mixed_with": "rock of CH₃ on Si (48%)", "modes": 2, "harmonic_per_cm": {"r²SCAN+rVV10": 684, "rev-vdW-DF2": 667, "PBEsol": 660}, "range_per_cm": [683, 687], "harmonic_with_D_per_cm": 563, "normal_intensity_km_per_mol": {"r²SCAN+rVV10": 0.4, "rev-vdW-DF2": 0.3, "PBEsol": 0.5}, "bond_Å": {"r²SCAN+rVV10": 1.864, "rev-vdW-DF2": 1.875, "PBEsol": 1.869}, "force_constant_eV_per_Å2": 15.0}, {"assignment": "symmetric Si–C stretch of CH₃ on Si", "at": "C128 C132 C136", "modes": 1, "harmonic_per_cm": {"r²SCAN+rVV10": 618, "rev-vdW-DF2": 601, "PBEsol": 606}, "harmonic_with_D_per_cm": 546, "normal_intensity_km_per_mol": {"r²SCAN+rVV10": 0.0, "rev-vdW-DF2": 0.1, "PBEsol": 0.2}, "bond_Å": {"r²SCAN+rVV10": 1.866, "rev-vdW-DF2": 1.877, "PBEsol": 1.871}, "force_constant_eV_per_Å2": 14.9}], "strongest_left_out_for_their_coupling": ["symmetric Hf–O stretch of OH on two Hf", "antisymmetric Hf–O stretch of OH on two Hf", "skeletal bend at Si on three C and O", "skeletal bend at OH on two Hf"], "agreement": "rev-vdW-DF2's wavenumbers lie a mean 2.4% below r²SCAN+rVV10's, and it agrees on the order of 27 of 27 pairs of bands 20 to 200 cm⁻¹ apart. PBEsol's wavenumbers lie a mean 2.3% below r²SCAN+rVV10's, and it agrees on the order of 25 of 27 pairs of bands 20 to 200 cm⁻¹ apart.", "positions_Å": "Hf92 7.76 5.36 13.23; Hf108 5.02 7.17 13.82; O115 6.70 6.27 14.84; O116 1.05 10.06 14.89; H119 1.56 10.80 15.29; O121 9.27 10.43 15.18; H124 8.84 11.19 15.59; Si127 6.80 6.32 16.50; C128 6.86 4.59 17.17; H129 6.90 4.59 18.27; H130 5.98 4.00 16.87; H131 7.74 4.06 16.81; C132 8.30 7.28 17.01; H133 8.35 7.38 18.10; H134 8.34 8.29 16.59; H135 9.21 6.75 16.70; C136 5.23 7.20 17.02; H137 5.16 8.22 16.62; H138 5.17 7.29 18.11; H139 4.32 6.65 16.72"}, "difference_spectrum": {"about": "r²SCAN+rVV10's harmonic spectrum of the moving groups alone, after the step less before, for a field along the normal, with Gaussian lines 20 cm⁻¹ wide at half height. These are its largest peaks above 1150 cm⁻¹ that come from the bands given, each as the km/mol of one line of the same height. A band that only shifts makes a loss beside a gain, though one of the two can be too low or too weak to be listed. Gases aren't included. Nor are any groups that were held, whose intensities can change by as much or more, as an adsorbate screens or turns them.", "peaks": [{"per_cm": 3809, "mostly": "O–H stretch of OH on Hf"}, {"per_cm": 3747, "mostly": "O–H stretch of OH on two Hf"}, {"per_cm": 3254, "mostly": "O–H stretch of hydrogen-bonded OH on two Hf"}, {"per_cm": 3111, "mostly": "O–H stretch of hydrogen-bonded OH on two Hf"}, {"per_cm": 3087, "gain": 12, "mostly": "antisymmetric C–H stretch of CH₃ on Si"}, {"per_cm": 1455, "gain": 8.4, "mostly": "antisymmetric deformation of CH₃ on Si"}, {"per_cm": 1271, "gain": 12, "mostly": "umbrella of CH₃ on Si"}], "held_groups": "By PBEsol's forces in fields of ±0.1 V/Å, and with each bond as a local mode, the held bonds' stretches' summed normal intensity goes from 62 to 41 km/mol for 3 O–H."}, "run_times": ["r²SCAN+rVV10 relaxation in VASP, after a rough warm-up in PBEsol, 3 runs (126 to 138 atoms): 1,433 to 7,788 s each on 32 vCPUs (AMD EPYC).", "r²SCAN+rVV10 force constants and dipole derivatives by finite differences in VASP, after a rough warm-up in PBEsol, 8 runs (126 to 138 atoms): 2,811 to 12,054 s each on 32 vCPUs (AMD EPYC, Intel Xeon).", "rev-vdW-DF2 relaxation in VASP, after a rough warm-up in PBEsol, 3 runs (126 to 138 atoms): 1,130 to 11,230 s each on 16 vCPUs (AMD EPYC, Intel Xeon).", "rev-vdW-DF2 force constants and dipole derivatives by finite differences in VASP, after a rough warm-up in PBEsol, 6 runs (126 to 138 atoms): 2,540 to 18,277 s each on 16 vCPUs (AMD EPYC).", "PBEsol relaxation in VASP, after a rough warm-up in PBEsol, 3 runs (126 to 138 atoms): 1,282 to 9,622 s each on 16 vCPUs (AMD EPYC).", "PBEsol force constants and dipole derivatives by finite differences in VASP, after a rough warm-up in PBEsol, 6 runs (126 to 138 atoms): 1,707 to 9,500 s each on 16 vCPUs (AMD EPYC).", "PBEsol Born charges by perturbation theory in VASP, after a rough warm-up in PBEsol, 2 runs (126 to 138 atoms): 9,593 to 16,470 s each on 16 vCPUs (AMD EPYC).", "PBEsol forces in two fields along the normal in VASP, after a rough warm-up in PBEsol, 2 runs (126 to 138 atoms): 695 to 948 s each on 16 vCPUs (AMD EPYC)."]}